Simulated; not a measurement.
{"formula": "NaBa3SbS6", "space_group": "R-3c", "property": "relaxed structure and formation energy", "method": {"name": "r²SCAN+rVV10", "program": "dft"}, "notes": ["A learned potential took the relaxation's first steps, and DFT finished it. No distortion of lower symmetry was looked for, except any that an order of spins or orbitals brings, so the crystal may be unstable against one.", "The values with spin–orbit coupling rest on a further run, with no atom moved. All the others leave it out.", "The hull is built from a list of measured and predicted phases of these elements, in the same method. Most of those were relaxed by a learned potential and then loosely by DFT, which in a few left the potential's cell as it was.", "The formation energy is relative to bcc Na, bcc Ba, rhombohedral Sb and orthorhombic S₈.", "Our list of phases has no other structure of this formula, so none was compared.", "Without spin–orbit coupling, a narrow gap in r²SCAN+rVV10 of a compound of Sb, Te, Hg or Tl can be too wide as well as too narrow."], "structure": {"cell": {"a": 11.959, "c": 14.221}, "sites": [["Na", "6a", 0, 0, 0.25], ["Ba", "18e", 0.3744, 0, 0.25], ["Sb", "6b", 0, 0, 0], ["S", "36f", 0.0279, 0.1831, 0.3952]], "relaxed_in": "r²SCAN+rVV10", "before_relaxation": {"source": "a guess, made by putting other elements into another crystal's structure, and relaxing or resizing it with learned potentials", "space_group": "R-3c", "cell": {"a": 12.023, "c": 14.278}, "sites": [["Na", "6a", 0, 0, 0.25], ["Ba", "18e", 0.3739, 0, 0.25], ["Sb", "6b", 0, 0, 0], ["S", "36f", 0.0278, 0.1822, 0.3959]]}}, "values": {"formation_energy_eV_per_atom": -1.674, "energy_above_hull_meV_per_atom": 0, "cohesive_energy_eV_per_atom": 4.32, "band_gap_eV": 0.99, "gap_is_direct": false, "least_direct_gap_eV": 1.2, "density_g_per_cm3": 4.24, "volume_Å3_per_atom": 26.68, "magnetic_order": "none", "formation_energy_with_spin_orbit_eV_per_atom": -1.672, "band_gap_with_spin_orbit_eV": 0.99, "least_direct_gap_with_spin_orbit_eV": 1.15, "dimensions_of_bonding": 3, "is_polar": false, "nearest_neighbours_Å": {"Sb–S": 2.53, "Na–S": 2.9, "Ba–S": 3.18}, "neighbours": {"Na": "6 S at 2.90 Å [distorted NaS₆ trigonal prism]", "Ba": "8 S (2 at 3.18, 4 at 3.22 and 2 at 3.34 Å)", "Sb": "6 S at 2.53 Å [SbS₆ octahedron]", "S": "1 Sb at 2.53 Å, 1 Na at 2.90 Å and 4 Ba (1 at 3.18, 2 at 3.22 and 1 at 3.34 Å)"}, "shortest_distances_of_other_pairs_Å": {"Na–Sb": 3.56, "Ba–Sb": 3.95}, "lowest_mixture_of_other_formulas": [{"formula": "NaBaSbS3", "space_group": "P2_1/c", "share_of_atoms": 0.545, "formation_energy_eV_per_atom": -1.382}, {"formula": "BaS", "space_group": "Fm-3m", "share_of_atoms": 0.273, "formation_energy_eV_per_atom": -2.448, "structure_is_from": "the Materials Project"}, {"formula": "BaS3", "space_group": "P-42_1m", "share_of_atoms": 0.182, "formation_energy_eV_per_atom": -1.321, "structure_is_from": "the Materials Project"}], "energy_above_that_mixture_meV_per_atom": -12}, "notes_on_the_results": {"notes": ["Through its 6 S, Na shares faces with 2 Sb, edges with 9 Ba, and corners with 6 Ba. Through its 8 S, Ba shares faces with 4 Ba and 2 Sb, edges with 3 Na and 4 Ba, and corners with 2 Na, 4 Ba and 2 Sb. Through its 6 S, Sb shares faces with 2 Na and 6 Ba, and corners with 6 Ba.", "The relaxed crystal is itself among the listed phases, one built by analogy with a form of NaBa₃SbO₆.", "No moments survive from a start with parallel spins.", "The band gap is indirect, from the zone-boundary point k = (0.5, 0.5, 0) to Γ. The least direct gap lies at Γ. Here k is in the reciprocal axes of the conventional cell."], "on_the_method": {"known_error": "On compounds with a large volume per atom in our tests, it missed measured formation enthalpies by 0.06 eV per atom and volumes by 1.7% on average. Its competing phases and elements may have used any of our builds. Put on one zero, their energies agreed within 0.13 meV per atom in nine of ten, but about one magnetic run in fifty ended in another state."}}, "run_times": {"relaxation_and_ground_state": ["The learned potential PET-MAD, first guess at the structure, which DFT may not use (22 atoms): 9 s on 4 vCPUs (Intel Xeon).", "r²SCAN+rVV10 single point, 2 runs (22 atoms): 11 s (3×3×3 k-mesh, spin-polarised) and 12 s (80 k-points) on 16 vCPUs (Intel Xeon).", "r²SCAN+rVV10 single point (22 atoms, 3×3×3 k-mesh): 24 s on 4 vCPUs (Intel Xeon).", "r²SCAN+rVV10 relaxation (22 atoms, 3×3×3 k-mesh, 5 steps): 12 s on 16 vCPUs (Intel Xeon).", "r²SCAN+rVV10 single point with band energies, 2 runs (22 atoms, 54 k-points): 12 s (bands at 9 k-points) and 14 s (bands at 35 k-points) on 16 vCPUs (Intel Xeon).", "r²SCAN+rVV10+SOC single point with band energies (22 atoms, 3×3×3 k-mesh, bands at 9 k-points): 18 s on 16 vCPUs (Intel Xeon).", "Together these used 23 vCPU-minutes."]}}